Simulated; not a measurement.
{"step": "SiH2OH* → SiHOH* + H*", "face": "tetragonal WSi₂(112)", "about": "Part of a network of reactions for the thermal atomic layer deposition of WSi2 on itself. The slab was cut from the crystal at rev-vdW-DF2's lattice (a = 3.226, c = 7.858 Å), and is 8.4 Å thick, with its lowest 57% of atoms held and Si outermost. In rev-vdW-DF2 it had the lowest surface energy of 19 endings of 9 low-index faces that aren't polar, each in its smallest cell, at chemical potentials midway between those of the film's equilibria with its two neighbouring solids. In rev-vdW-DF2's tests of this slab with Cl, CO and an adatom, a finer k-mesh than the energies' moved an energy of adsorption by up to 0.005 eV (0.3%), a wider cell (where the site was the same) by 0.04 eV (2.4%), and more held layers by 0.09 eV (5.5%), where the percentages are of those energies' mean size. Its outer atoms shift off their symmetric places, in patterns that lie within 0.02 eV a cell of one another. The film is taken to be this form of the crystal, though it may grow in another, or be amorphous.", "method": "Plane-wave PAW DFT in our DFT code. rev-vdW-DF2 made the structures and vibrations, from starts that learned potentials proposed, and r²SCAN+rVV10, optB88-vdW and RPBE are single points on those structures. optB88-vdW is close kin to rev-vdW-DF2, so their agreement shows little, and RPBE has no dispersion, so it binds large fragments too weakly. A star marks what is adsorbed. Each fragment is alone in its cell on a clean face, where a film that grows is crowded and rough. Energies are electronic, with no zero-point energy unless they say so. The slab is W24Si60, with its lowest 48 atoms held, in a cell of 1.24 nm² by 25 Å, with a dipole correction. Its k-mesh is 2×2 shifted for structures and 3×3 for energies, which are extrapolated from a Gaussian smearing of 0.2 eV. Each energy had a search for lower electronic states. rev-vdW-DF2's also tested for a magnet, and the other methods have spin only where it found one. Wavenumbers are with the slab held still, so by the reduced mass the stretch of a bond to one of its atoms is too low, by up to about half where that atom is much the lighter. Reactants and products are each at their lowest found, and apart, from runs that aren't among those timed here. Atoms count as bonded within 1.22 times the sum of their covalent radii plus 0.1 Å, and hollows of different stacking aren't told apart.", "search": "The learned potential PET-MAD began 18 scans and 40 guesses with the bonds half made, and refined the lowest, which it also tried at 24 other places. Another learned potential climbed from 32 copies of the lowest tops. DFT tried 3 of the lowest paths, and a lower one may exist. Moves between sites and conformers are taken to be faster than the step. One calculator jumped between all these structures, which is the likely cause of any warning on its trajectory's energy.", "known_errors": ["Against 15 barriers of small molecules on Ru, Rh, Ir and NiAl, derived from measurements (three are those of functionals that match molecular beams, one of them RPBE), the mean absolute error was 0.41 eV (46% of the mean size) in rev-vdW-DF2, 0.50 (55%) in r²SCAN+rVV10, 0.35 (39%) in optB88-vdW and 0.16 (18%) in RPBE. On average rev-vdW-DF2 put the 7 from the gas 0.56 eV (77%) too low, the 5 splittings on the surface 0.29 eV (31%) too low and the 3 recombinations 0.28 eV (22%) too high. In rev-vdW-DF2, 29 differences between them of over 0.2 eV (0.87 on average) were 58% off, and 86% had the right sign. So rev-vdW-DF2 missed our pass mark (0.2 eV and 25%, with differences under 50% off and 85% right in sign). RPBE met it. Trends between faces are barely tested. No measured case had a halogen, a precursor or a large ligand, or was on Mo or a silicide.", "A random 162 steps were searched again on PET-MAD alone, about three times as hard and from another seed. In rev-vdW-DF2 its top was over 0.1 eV lower (about 14% of a typical barrier) in 24, and that much higher in 11. Only 10 of the lower ones were converged saddles that lead to the products, and those were at most 0.5 eV lower.", "As a test of the program alone, VASP made r²SCAN+rVV10 single points on the same structures for 1099 steps of smaller fragments without spin. Its barriers differed from our DFT code's by a mean 0.004 eV (0.6% of their mean size), and by at most 0.03."], "outcome": "The top is a saddle that was converged on DFT's forces, with a negative curvature along its mode. DFT relaxations from its two sides gave the structures before and after it. Those could stop at 0.05 eV/Å, so either may be a shelf and no true minimum.", "top_above_the_reactants_eV": {"rev-vdW-DF2": 0.71, "r²SCAN+rVV10": 0.85, "optB88-vdW": 0.66, "RPBE": 0.49, "range": "0.36 eV, 53% of their mean size (0.19 eV without RPBE)"}, "reaction_energy_eV": {"rev-vdW-DF2": -0.28, "r²SCAN+rVV10": -0.32, "optB88-vdW": -0.3, "RPBE": -0.41, "range": "0.13 eV, 40% of their mean size (0.04 eV without RPBE)", "signs": "agree"}, "rates": {"about": "By transition-state theory, at kT/h over the highest in free energy of the top and the two sides, with no tunnelling, diffusion or count of equivalent paths. Where two fragments meet, a constant is per site, and is to be multiplied by both coverages. The adsorbate's atoms vibrate harmonically on a rigid slab, with imaginary modes and those under 50 cm⁻¹ raised to that, which understates the entropy of what is loosely bound.", "°C": [200, 300, 400], "forward": {"rev-vdW-DF2_zero_point_change_to_the_top_eV": -0.08, "rev-vdW-DF2_prefactor_over_the_top_at_300_°C_per_s": "1.4e+13", "log10_rate_constant_per_s": {"rev-vdW-DF2": [6.5, 7.7, 8.5], "r²SCAN+rVV10": [5.0, 6.4, 7.5], "optB88-vdW": [6.9, 8.0, 8.8], "RPBE": [8.7, 9.6, 10.1], "range": [3.7, 3.2, 2.6], "range_without_RPBE": [1.9, 1.6, 1.3]}}, "backward": {"rev-vdW-DF2_zero_point_change_to_the_top_eV": -0.06, "rev-vdW-DF2_prefactor_over_the_top_at_300_°C_per_s": "7.8e+12", "log10_rate_constant_per_s": {"rev-vdW-DF2": [3.0, 4.8, 6.0], "r²SCAN+rVV10": [1.1, 3.2, 4.6], "optB88-vdW": [3.2, 4.9, 6.1], "RPBE": [3.8, 5.4, 6.6], "range": [2.7, 2.2, 2.0], "range_without_RPBE": [2.1, 1.7, 1.5]}}}, "in_rev-vdW-DF2": {"apart": {"SiH2OH*": "O to 1 Si; Si to 2 Si and 1 W", "H*": "H to 1 Si", "SiHOH*": "Si to 1 Si and 1 W"}, "along_the_path": {"before": {"eV_against_the_top_on_the_structures_mesh": -0.6, "parting_Si3–H4_Å": 1.5, "bonded": "Si to 1 Si"}, "top": {"eV_against_the_top_on_the_structures_mesh": 0.0, "parting_Si3–H4_Å": 1.73, "bonded": "Si to 2 Si; H to 1 Si"}, "after": {"eV_against_the_top_on_the_structures_mesh": -0.78, "parting_Si3–H4_Å": 3.48, "bonded": "Si to 2 Si; H to 1 Si"}}, "at_the_top": {"bonds_to_the_slab_Å": {"Si3–Si(s)": [2.38, 2.79], "H4–Si(s)": [1.76]}, "own_bonds_Å": {"O1–H2": 0.98, "O1–Si3": 1.66, "Si3–H4": 1.73, "Si3–H5": 1.5}, "bader_charge_e": -0.19, "bader_charges_e": {"O1": -1.37, "H2": 0.57, "Si3": 1.82, "H4": -0.59, "H5": -0.62}, "work_function_eV": {"clean": 4.63, "with_it": 4.69}, "largest_move_of_a_slab_atom_Å": 0.21, "wavenumbers_cm-1": "169i 52 127 164 261 323 418 676 767 791 831 892 1150 2100 3622", "structure_Å": "O1 0.00 0.00 2.73; H2 -0.77 -0.31 2.22; Si3 1.04 0.99 1.91; H4 2.34 -0.07 1.51; H5 1.84 1.72 2.95; Si(s) 0.52 -0.13 -0.59; Si(s) 0.06 2.27 0.17; Si(s) 3.07 -0.77 0.06"}}, "run_times": ["a search for a fragment's poses with the learned potential PET-MAD (89 atoms): 208 s on 16 vCPUs (AMD EPYC).", "a search for a step's saddles with the learned potential PET-MAD (89 atoms): 1,483 s on 16 vCPUs (AMD EPYC).", "rev-vdW-DF2 search for a saddle and its ends in our DFT code, with the learned potential PET-MAD choosing the steps (89 atoms): 870 s on 16 vCPUs (AMD EPYC).", "rev-vdW-DF2 relaxation of a slab in our DFT code (84 atoms): 26 s on 16 vCPUs (AMD EPYC).", "rev-vdW-DF2 single point on a slab in our DFT code, with a search for lower electronic states, 3 runs (84 to 89 atoms): 16 to 187 s each on 16 vCPUs (AMD EPYC).", "r²SCAN+rVV10 single point on a slab in our DFT code, with a search for lower electronic states, 2 runs (84 to 89 atoms): 82 to 118 s each on 16 vCPUs (AMD EPYC).", "optB88-vdW single point on a slab in our DFT code, with a search for lower electronic states, 2 runs (84 to 89 atoms): 29 to 33 s each on 16 vCPUs (AMD EPYC).", "RPBE single point on a slab in our DFT code, with a search for lower electronic states, 2 runs (84 to 89 atoms): 19 to 36 s each on 16 vCPUs (AMD EPYC).", "searches for saddles and their ends with a learned potential, and not DFT (89 atoms): 19 s on one shared H100.", "rev-vdW-DF2 force constants of an adsorbate by finite differences in our DFT code (89 atoms): 433 s on 16 vCPUs (AMD EPYC)."]}